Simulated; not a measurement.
{"formula": "Ba5P2O2", "space_group": "Ima2", "property": "Seebeck coefficient against doping and temperature", "of": {"carriers": "electrons"}, "method": {"name": "Boltzmann equation at a constant relaxation time, on HSE06's bands with spin–orbit coupling, as our own script fitted them to its levels and r²SCAN's", "program": "The DFT code and BoltzTraP2 26.3.1", "known_error": "In our only tests with gaps over 1 eV in r²SCAN, on three oxides and TiCoSb, whose gaps reach 2.2 eV, it fell short of all 14 measured coefficients, typically by a third. Our checks add no k-points between the lines that a note describes, so a value can occasionally be off by several times what they show, above all where many bands cross near an edge, as in a supercell."}, "notes": ["Each mass is that of one parabolic band with as many electrons and the same conductivity or Seebeck coefficient.", "The values without an axis are for grains of all orientations side by side.", "While one sign of carrier conducts, the coefficient depends on how the relaxation time changes with energy, and not on its length. The second set of values has scattering in proportion to the density of states, which in doped crystals missed measurements by more, nearly always falling short, and sometimes had the wrong sign.", "Doping only moves the Fermi level in the static crystal's bands, which is crude at 10²¹ per cm³. Phonon drag and polarons are left out, and whether the crystal can be so doped or so heated isn't calculated.", "The remaining notes are on the crystal's structure and ground state.", "The gap in r²SCAN+rVV10 is typically 20 to 30% too narrow, by our tests."], "values": {"net_doping_per_cm3": [1e+18, 1e+19, 1e+20, 1e+21], "seebeck_coefficient_microvolt_per_K": {"300 K": [-359, -176, -66, -28], "600 K": [-475, -284, -141, -59], "900 K": [-567, -372, -205, -91]}, "seebeck_coefficient_with_scattering_by_density_of_states_microvolt_per_K": {"300 K": [-302, -120, -3, 9], "600 K": [-392, -199, -40, 13], "900 K": [-459, -263, -87, 10]}, "seebeck_coefficient_by_axis_microvolt_per_K": {"a": {"300 K": [-361, -177, -57, -8], "600 K": [-464, -271, -113, -29], "900 K": [-537, -341, -166, -60]}, "b": {"300 K": [-354, -170, -71, -39], "600 K": [-481, -292, -164, -70], "900 K": [-588, -395, -231, -100]}, "c": {"300 K": [-360, -177, -75, -28], "600 K": [-486, -296, -158, -66], "900 K": [-585, -391, -223, -101]}}, "conductivity_over_relaxation_time_1e18_per_ohm_m_s": {"300 K": [0.073, 0.7, 5.0, 28], "600 K": [0.059, 0.57, 4.5, 25], "900 K": [0.045, 0.44, 3.8, 22]}, "conductivity_over_relaxation_time_by_axis_1e18_per_ohm_m_s": {"a": {"300 K": [0.099, 0.94, 6.8, 18], "600 K": [0.077, 0.75, 5.5, 17], "900 K": [0.053, 0.52, 4.1, 16]}, "b": {"300 K": [0.057, 0.53, 3.6, 33], "600 K": [0.044, 0.43, 3.5, 29], "900 K": [0.036, 0.36, 3.2, 24]}, "c": {"300 K": [0.065, 0.62, 4.7, 33], "600 K": [0.054, 0.53, 4.5, 30], "900 K": [0.044, 0.44, 3.9, 27]}}, "undoped_seebeck_coefficient_microvolt_per_K": {"900 K": -736}, "undoped_seebeck_coefficient_with_scattering_by_density_of_states_microvolt_per_K": {"900 K": -1002}, "undoped_seebeck_coefficient_by_axis_microvolt_per_K": {"a": {"900 K": -739}, "b": {"900 K": -857}, "c": {"900 K": -643}}, "undoped_conductivity_over_relaxation_time_1e18_per_ohm_m_s": {"900 K": 7.4e-05}, "undoped_conductivity_over_relaxation_time_by_axis_1e18_per_ohm_m_s": {"a": {"900 K": 8.8e-05}, "b": {"900 K": 5.7e-05}, "c": {"900 K": 7.7e-05}}, "undoped_carriers_of_each_sign_per_cm3": {"900 K": 1400000000000000.0}, "fermi_level_above_the_conduction_band_bottom_eV": {"300 K": [-0.04, 0.03, 0.17, 0.41], "600 K": [-0.15, -0.03, 0.14, 0.39], "900 K": [-0.3, -0.12, 0.08, 0.36]}, "conductivity_mass_in_electron_masses": {"300 K": [0.38, 0.4, 0.56, 1.0], "600 K": [0.48, 0.5, 0.62, 1.1], "900 K": [0.63, 0.64, 0.75, 1.3]}, "seebeck_mass_in_electron_masses": {"300 K": [0.35, 0.36, 0.49, 0.93], "600 K": [0.43, 0.45, 0.6, 1.0], "900 K": [0.59, 0.6, 0.72, 1.1]}, "highest_power_factor_over_relaxation_time_1e10_W_per_m_K2_s": {"300 K": 4.6, "600 K": 12, "900 K": 21}, "doping_at_that_power_factor_per_cm3": {"300 K": 4e+20, "600 K": 4e+20, "900 K": 5e+20}, "seebeck_coefficient_at_that_power_factor_microvolt_per_K": {"300 K": -57, "600 K": -96, "900 K": -126}, "with_a_coefficient_of_at_least_100_microvolt_per_K": {"highest_power_factor_over_relaxation_time_1e10_W_per_m_K2_s": {"300 K": 2.2, "600 K": 12}, "doping_at_that_power_factor_per_cm3": {"300 K": 2e+19, "600 K": 3e+20}, "seebeck_coefficient_at_that_power_factor_microvolt_per_K": {"300 K": -133, "600 K": -101}}, "gap_of_these_bands_eV": 1.86}, "structure": {"cell": {"a": 20.496, "b": 7.504, "c": 7.192}, "sites": [["Ba", "4b", 0.25, 0.1206, 0], ["Ba", "8c", 0.0138, 0.2443, 0.1445], ["Ba", "8c", 0.1409, 0.5624, 0.9267], ["P", "8c", 0.1085, 0.5199, 0.3866], ["O", "4a", 0, 0, 0.4008], ["O", "4b", 0.25, 0.0676, 0.3553]], "relaxed_in": "r²SCAN+rVV10", "starting_structure": "a calculated one from the Alexandria database"}, "ground_state": {"method": "r²SCAN+rVV10", "program": "dft", "energy_above_hull_meV_per_atom": 20, "magnetic_order": "none"}, "notes_on_the_results": {"notes": ["The bands are r²SCAN's, corrected by a fit to HSE06's own levels at 34 k-points. Near the edges the fit misses a point that is left out of it by about 6 meV, on average.", "The bands have a gap of 1.86 eV, against a gap of 1.48 eV in r²SCAN with spin–orbit coupling.", "Within 0.3 eV of their bottom, the conduction bands have minima at Γ (one valley) and at Γ (one valley, 0.22 eV higher).", "The sums count the calculated bands' states within 1.2 eV of the band edges, with BoltzTraP2's limit on the Fermi function's argument (fd._FD_XMAX) set to 60. For the second set, our script finds the mean squared velocity at each energy in bins of 0.005 meV, on up to eight randomly shifted k-meshes.", "BoltzTraP2 interpolated the bands from 474 k-points that symmetry leaves distinct, and misses further points near the edges by about 1 meV. The crystal's lattice planes lie up to 10.2 Å apart, so each k-point near a band edge was put on a line of 16 across the zone, at right angles to those planes. As a check, the sums were repeated with lines of half as many, and with a Fourier series that is smoother from one line to the next, each time with other random shifts. That changes the given tables of Seebeck coefficients and conductivities by 2% or less, with a coefficient's size taken as at least 86 μV/K and at most 500.", "The undoped values hang on the gap, and the coefficient above all on the assumption that electrons and holes have the same relaxation time. At 900 K they hold only for a perfect crystal, since a real one's defects can outnumber so few carriers. At 300 and 600 K so few carriers cross the gap that they aren't given.", "The highest power factor is sought among the dopings of 10¹⁷ to 10²¹ per cm³ that give the coefficient the carriers' own sign, and leave the Fermi level within 0.5 eV of the gap. At 300 and 600 K its coefficient is under 100 μV/K in size, so the carriers' own conduction of heat would leave a poor thermoelectric."]}, "run_times": {"this_property": ["r²SCAN single point, 2 runs (18 atoms): 23 s (24 k-points) and 48 s (72 k-points) on 4 vCPUs (AMD EPYC).", "r²SCAN single point with band energies, 3 runs (18 atoms, 24 k-points): from 12 s (bands at 27 k-points) to 18 s (bands at 46 k-points) on 16 vCPUs (AMD EPYC), summing to 43 s.", "r²SCAN+SOC single point with band energies, 6 runs (18 atoms, 24 k-points): from 13 s (bands at 4 k-points) to 2.5 min (bands at 52 k-points) on 16 vCPUs, summing to 6.3 min.", "Gaussian-process model of a hybrid's correction to the bands, 3 runs: 2 to 3 s each on 4 vCPUs (AMD EPYC), summing to 7 s.", "HSE06+SOC single point with band energies, 3 runs (18 atoms, 9 k-points, light settings): from 4.1 min (bands at 9 k-points) to 5.2 min (bands at 12 k-points) on 32 vCPUs (Intel Xeon), summing to 14 min.", "r²SCAN+SOC single point with band energies, 4 runs (18 atoms, 24 k-points): from 1.7 min (bands at 91 k-points) to 4.0 min (bands at 90 k-points) on 16 vCPUs (Intel Xeon), summing to 11 min.", "BoltzTraP2, band interpolation and Boltzmann transport, 3 runs (18 atoms, 36 bands): from 23 s (260 irreducible k-points) to 27 s (474 irreducible k-points) on 4 vCPUs (AMD EPYC), summing to 74 s.", "BoltzTraP2, band interpolation and search for valleys (18 atoms, 36 bands, 118 irreducible k-points): 3 s on 4 vCPUs (AMD EPYC).", "Together these used 12 vCPU-hours."]}}